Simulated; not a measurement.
{"formula": "Sn2As2Se5", "space_group": "P-3m1", "property": "refractive index and optical absorption", "method": {"name": "r²SCAN+rVV10 by independent particles, moved to HSE06's gap, without excitons, local fields, phonons or spin–orbit coupling", "program": "dft", "known_error": "In our tests on 54 crystals with direct gaps over 1.2 eV, it missed the refractive index measured below the gap by 3% on average, while Abbe numbers were about a quarter too high, and absorption near the edge was often only half the measured."}, "notes": ["Local fields would lower the index and the absorption most for light polarised perpendicular to its layers. In our tests on four layered semiconductors, that index less the one within the layers was 0.2 to 0.6 too high, so a large birefringence may be half the real one, and a small one many times too small or of the wrong sign.", "Coordinates of k are in the reciprocal axes of the conventional cell."], "caution": "The crystal's structure or ground state is in some doubt; see the notes after the results.", "values": {"refractive_index_at_long_wavelengths": 6.37, "electronic_permittivity": 40.6, "refractive_index_at_589_nm": 5.14, "refractive_index_at_589_nm_by_polarisation": {"across c": 4.58, "along c": 6.23}, "birefringence_at_long_wavelengths": 0.7, "birefringence_at_589_nm": 1.646, "abbe_number": null, "onset_of_direct_absorption_at_1_per_μm_eV": 0.52, "onset_above_band_gap_eV": 0.2, "onset_of_direct_absorption_at_10_per_μm_eV": 0.57, "direct_absorption_at_589_nm_per_μm": 79, "efficiency_of_an_ideal_solar_cell_0.5_μm_thick_by_direct_absorption_percent": 5.7}, "structure": {"cell": {"a": 3.957, "c": 16.295}, "sites": [["Sn", "2d", "1/3", "2/3", 0.115], ["As", "2c", 0, 0, 0.3322], ["Se", "1a", 0, 0, 0], ["Se", "2d", "1/3", "2/3", 0.4144], ["Se", "2d", "1/3", "2/3", 0.7742]], "relaxed_in": "r²SCAN+rVV10", "starting_structure": "a guess, made by putting other elements into a structure that a learned potential had relaxed, and scaling its cell"}, "ground_state": {"method": "r²SCAN+rVV10", "program": "dft", "energy_above_hull_meV_per_atom": 101, "magnetic_order": "none"}, "notes_on_the_results": {"notes": ["Every transition is moved up by 0.15 eV, which makes the least direct gap 0.52 eV, as in HSE06. The band gap in HSE06 is 0.32 eV, and without phonons nothing is absorbed between the two.", "The transition across r²SCAN+rVV10's least direct gap, at a point near k = (0.06, 0.06, 0), is allowed: its Kane energy 2|p|²/m is 2.92 eV, as a mean over polarisations (4.4 across c and 0.00 along c).", "The polarisations' onsets lie close together: their spread, from where one reaches 1 per μm to where all do, is 0.01 eV.", "Up to 8 eV, the mean ε₂, smoothed by 0.1 eV, has peaks of 47 at 1.8 eV and 3.5 at 7.0 eV.", "Light of 589 nm lies above the direct gap, so the index there is the real part of a complex one, which we haven't tested and which can change fast with the wavelength. The mean index doesn't rise from 656 nm to 486, where it is 5.42 and 3.81, so it has no Abbe number.", "Sunlight (AM1.5G) offers 68.7 mA/cm² above the band gap of 0.32 eV, of which a film 500 nm thick on a mirror, with no reflection at its front, absorbs 66.2 by direct transitions. With only the radiative loss of a perfect absorber with that gap, a film's efficiency would be 5.7%.", "The onsets share the error of HSE06's gap. In our tests on 27 semiconductors to which it gave under 1 eV, HSE06 missed the measured gap by 0.2 eV on average.", "The remaining notes are on the crystal's structure and ground state.", "In r²SCAN+rVV10, a gap as narrow as this crystal's is often half the real one, or less."]}, "run_times": {"this_property": ["HSE06 single point with band energies, 5 runs (9 atoms, 98 k-points): from 40 s (bands at 5 k-points) to 86 s (bands at 21 k-points) on 16 vCPUs (AMD EPYC), summing to 5.0 min.", "r²SCAN+rVV10 single point with independent-particle optics, 2 runs (9 atoms, 225 k-points): 33 s (1 k-point for the optics, 12 empty bands) and 3.9 min (41 empty bands, k·p interpolation between the k-points) on 4 vCPUs (AMD EPYC).", "Together these used 97 vCPU-minutes."]}}